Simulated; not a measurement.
{"formula": "V6PdAl", "space_group": "Pm-3", "property": "magnetic ground state among collinear orders", "method": {"name": "r²SCAN", "program": "dft", "known_error": "On metals of V to Ni other than oxides and halides in our tests, it told rightly whether a magnet has a net moment or is an antiferromagnet in 82 of 96, made strong magnets' net moments 14% too large on average, and gave moments to 13 of 22 that have no magnetic order. Its competing phases and elements may have used any of our builds. Put on one zero, their energies agreed within 0.13 meV per atom in nine of ten, but about one magnetic run in fifty ended in another state."}, "notes": ["The moments are spins alone, and a site's is that within a sphere whose radius is about 0.4 of its atom's shortest bond.", "Plain r²SCAN's moments in the antiferromagnetic metals that we tested were about right where the measured ones are large, but 1 to 2 μB too high where those are about 2 μB or less. Plain r²SCAN also gives moments, small or large, to many metals that have no magnetic order."], "caution": "Some of these results are doubtful; see the notes after them.", "values": {"magnetic_order": "antiferromagnetic", "kind_of_order_is_decided_in_this_method": true, "net_moment_μB_per_formula_unit": 0.0, "site_moments_μB": {"V": [0.74, -0.74]}, "list_of_orders": [{"order": "the ground state's order (spins opposed in all of the V–V pairs at 2.39 Å, half at 2.93 Å and none at 4.78 Å)", "energy_meV_per_magnetic_atom": -5.8}, {"order": "spins opposed in all of the V–V pairs at 2.39 Å and none at 4.78 Å (0.7 μB on only 1/3 of the V)", "energy_meV_per_magnetic_atom": -1.3}, {"order": "spins opposed in all of the V–V pairs at 2.39 Å and 2/3 at 4.78 Å (0.8 μB on only 1/3 of the V)", "energy_meV_per_magnetic_atom": -0.9}, {"order": "parallel spins (0.2 μB on V)", "energy_meV_per_magnetic_atom": 0}]}, "structure": {"cell": {"a": 4.798}, "sites": [["V", "6f", 0.2496, 0, 0.5], ["Pd", "1a", 0, 0, 0], ["Al", "1b", 0.5, 0.5, 0.5]], "relaxed_in": "r²SCAN", "starting_structure": "a calculated one from the Open Quantum Materials Database"}, "ground_state": {"method": "r²SCAN", "program": "dft", "energy_above_hull_meV_per_atom": 64}, "notes_on_the_results": {"notes": ["By their coarse meshes of k-points, the list's energies can be several meV off.", "Spins are opposed in all of the V–V pairs at 2.40 Å and in half at 2.94 Å. The spins form alternating (111) layers, 1.4 Å apart. DFT often gives a metal weak moments that the real one lacks, so this one's may not be real.", "This is the lowest state found from 13 collinear starts. The list's distances and energies, per V, are from rougher runs with fewer k-points, on the structure relaxed from parallel spins. With the two compared states relaxed and with the full k-points, this state lies 8.0 meV per V below parallel spins. The list leaves out further states, from +0.7 up.", "In its magnetic order, a distortion strains the crystal by up to 0.5% and shifts atoms by up to 0.01 Å, which is averaged out in the structure that is given."]}}